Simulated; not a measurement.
{"formula": "BaPtNpO6", "space_group": "P312", "property": "magnetic ordering temperature, exchange couplings and magnons", "method": {"name": "r²SCAN fit to collinear orders' energies, with a classical Monte Carlo", "program": "The DFT code and UppASD 6.0.2", "known_error": "Our tests had too few crystals with such spins to give its error."}, "notes": ["These values belong to the calculated collinear order, which may well not be the real one, and another order would have others.", "The couplings are from the energies of collinear orders, with the relaxed crystal held. 16 runs were made, in cells of up to 36 atoms. The k-meshes have 16 to 48 points.", "The Curie–Weiss temperature is much rougher than an ordering temperature, and can have the wrong sign where couplings compete.", "With the same couplings, quantum spins S would have mean-field and Curie–Weiss temperatures (S + 1)/S times as large as these classical ones.", "The remaining notes are on the crystal's structure and ground state.", "A partly filled 5f shell has several states in r²SCAN, and a calculation can end in one that is up to 0.1 eV per atom above the lowest, with another gap and another ranking of the magnetic orders.", "The ground state's moments on neptunium are the spins alone, without the orbital moments that spin–orbit coupling brings. The real moments on neptunium, and their order, may be quite different, or they may vanish.", "r²SCAN puts the filled 5f levels of neptunium too high and the empty ones too low, so the real gap may be much wider than r²SCAN's, as it was by 1.5 to 2 eV in our tests of three dioxides.", "With spin–orbit coupling a gap in r²SCAN is usually too narrow, so it needn't be nearer the real one than the gap without.", "r²SCAN can choose the wrong magnetic order, or give one to a crystal that really has none."], "caution": "Some of these results are doubtful; see the notes after them.", "structure": {"cell": {"a": 5.332, "c": 5.977}, "sites": [["Ba", "1a", 0, 0, 0], ["Pt", "1d", "1/3", "2/3", 0.5], ["Np", "1f", "2/3", "1/3", 0.5], ["O", "6l", 0.0081, 0.3668, 0.691]], "relaxed_in": "r²SCAN", "starting_structure": "a calculated one from the Alexandria database"}, "values": {"curie_temperature_K": null}, "ground_state": {"method": "r²SCAN", "program": "dft", "energy_above_hull_meV_per_atom": 72, "magnetic_order": "ferromagnetic", "kind_of_order_is_decided_in_this_method": false}, "notes_on_the_results": {"notes": ["Because of the f moments of Np, none of the figures below is given as a value.", "They are fitted to E = −Σ J e·e over pairs of unit vectors, so a positive J favours parallel spins. There are 5 couplings, out to 9.2 Å, which take in those of longer bonds. The fit misses the energies by 0.00 meV per spin, where those energies span 0.12 meV per spin. The spins are Np 1.0 μB, by the orders' net moments. Spin–orbit coupling is left out, and the functional describes the f moments of Np badly, so what follows may be far from the truth. One of the orders lies 0.06 meV per spin below the calculated order.", "The chief couplings in meV, each with the first atom's number of such neighbours: Np–Np +0.02 (6 at 5.33 Å), −0.02 (2 at 5.98 Å), 0.00 (12 at 8.01 Å), 0.00 (6 at 9.23 Å).", "All of one atom's couplings add up to: Np +0.07 meV.", "Cooled in UppASD, the model ends in another collinear order, 0.06 meV per spin below this order. That gain is 63.1% of the cooled state's energy. In that state the Np–Np pairs at 5.98 Å that are parallel in this order have a mean cosine of −1.00, and the Np–Np pairs at 8.01 Å that are parallel in this order have a mean cosine of −1.00.", "In a classical Monte Carlo (UppASD) the cooled state orders at 0.54 K, against 0.68 K in mean field. That state isn't the collinear order that was calculated. The Curie–Weiss temperature is +0.25 K for these classical spins.", "The remaining notes are on the crystal's structure and ground state.", "The magnetic order is undecided, since the lowest states are too close to rank with confidence."]}, "run_times": {"this_property": ["r²SCAN single point, 6 runs (18 atoms, spin-polarised): from 50 s (48 k-points) to 2.4 min (36 k-points) on 4 vCPUs (Intel Xeon), summing to 9.8 min.", "r²SCAN single point, 10 runs (36 atoms, spin-polarised): from 43 s (18 k-points) to 81 s (16 k-points) on 16 vCPUs, summing to 11 min.", "UppASD, classical Heisenberg Monte Carlo temperature scan with the model's ground state (1 spin and 13 couplings per cell, supercells of some thousands of spins): 27 s on 16 vCPUs (AMD EPYC).", "Together these used 3.6 vCPU-hours."]}}